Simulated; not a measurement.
{"formula": "PtCu3Zn6", "space_group": "P2_1/m", "property": "relaxed structure and formation energy", "method": {"name": "r²SCAN", "program": "dft", "known_error": "On alloys and other crystals with few anions or none in our tests, it missed measured formation enthalpies by 0.05 eV per atom and volumes by 1.5% on average. Its competing phases and elements may have used any of our builds. Put on one zero, their energies agreed within 0.13 meV per atom in nine of ten, but about one magnetic run in fifty ended in another state."}, "notes": ["A learned potential took the relaxation's first steps, and DFT finished it. No distortion of lower symmetry was looked for, except any that an order of spins or orbitals brings, so the crystal may be unstable against one.", "The values with spin–orbit coupling rest on a further run, with no atom moved. All the others leave it out.", "The hull is built from a list of measured and predicted phases of these elements, in the same method. Most of those were relaxed by a learned potential and then loosely by DFT, which in a few left the potential's cell as it was.", "In our tests the cohesive energies of 22 transition metals missed by 0.4 eV per atom on average, and a compound carries its elements' errors in proportion.", "The states at the Fermi level are averaged over about 0.1 eV.", "A label such as Cu1 counts that element's sites, in the structure's order.", "The formation energy is relative to fcc Pt, fcc Cu and hcp Zn.", "Our list of phases has no other structure of this formula, so none was compared."], "structure": {"cell": {"a": 7.07, "b": 4.303, "c": 9.341, "beta": 112.15}, "sites": [["Pt", "2e", 0.1253, 0.25, 0.0839], ["Cu", "2e", 0.3114, 0.25, 0.8694], ["Cu", "2e", 0.7137, 0.25, 0.472], ["Cu", "2e", 0.9069, 0.25, 0.2761], ["Zn", "2e", 0.1079, 0.25, 0.5734], ["Zn", "2e", 0.3111, 0.25, 0.3806], ["Zn", "2e", 0.5056, 0.25, 0.6729], ["Zn", "2e", 0.5204, 0.25, 0.1738], ["Zn", "2e", 0.7137, 0.25, 0.9825], ["Zn", "2e", 0.9224, 0.25, 0.774]], "relaxed_in": "r²SCAN", "before_relaxation": {"source": "a calculated one from the Alexandria database", "space_group": "P2_1/m", "cell": {"a": 7.142, "b": 4.36, "c": 9.443, "beta": 110.35}, "sites": [["Pt", "2e", 0.1185, 0.25, 0.0789], ["Cu", "2e", 0.3089, 0.25, 0.8653], ["Cu", "2e", 0.7082, 0.25, 0.4724], ["Cu", "2e", 0.8972, 0.25, 0.2724], ["Zn", "2e", 0.1024, 0.25, 0.5693], ["Zn", "2e", 0.3009, 0.25, 0.3723], ["Zn", "2e", 0.4989, 0.25, 0.6648], ["Zn", "2e", 0.5118, 0.25, 0.172], ["Zn", "2e", 0.7086, 0.25, 0.9795], ["Zn", "2e", 0.9193, 0.25, 0.7729]]}}, "values": {"formation_energy_eV_per_atom": -0.186, "energy_above_hull_meV_per_atom": 56, "cohesive_energy_eV_per_atom": 2.81, "band_gap_eV": 0.0, "states_at_fermi_level_per_eV_per_atom": 0.25, "unenhanced_sommerfeld_coefficient_mJ_per_K2_per_mol_of_atoms": 0.6, "density_g_per_cm3": 9.82, "volume_Å3_per_atom": 13.16, "magnetic_order": "none", "formation_energy_with_spin_orbit_eV_per_atom": -0.18, "band_gap_with_spin_orbit_eV": 0.0, "states_at_fermi_level_with_spin_orbit_per_eV_per_atom": 0.25, "dimensions_of_bonding": 3, "is_polar": false, "nearest_neighbours_Å": {"Cu–Zn": 2.53, "Zn–Zn": 2.55, "Pt–Zn": 2.58}, "neighbours": {"Pt": "8 Zn at 2.58 to 2.70 Å, 2 Cu at 2.78 Å and 2 Pt at 2.85 Å [anticuboctahedron]", "Cu1": "9 Zn at 2.55 to 2.68 Å, 2 Cu at 2.70 Å and 1 Pt at 2.78 Å [anticuboctahedron]", "Cu2": "11 Zn at 2.58 to 2.79 Å and 1 Cu at 2.66 Å [anticuboctahedron]", "Cu3": "8 Zn at 2.53 to 2.65 Å, 3 Cu (1 at 2.66 and 2 at 2.70 Å) and 1 Pt at 2.78 Å [anticuboctahedron]", "Zn1": "7 Cu at 2.58 to 2.61 Å and 5 Zn (1 at 2.61, 1 at 2.66 and 3 at 2.69 Å) [anticuboctahedron]", "Zn2": "7 Zn at 2.55 to 2.84 Å, 1 Pt at 2.58 Å and 4 Cu (2 at 2.60 and 2 at 2.65 Å) [anticuboctahedron]", "Zn3": "8 Zn at 2.55 to 2.73 Å and 4 Cu (1 at 2.68, 2 at 2.70 and 1 at 2.79 Å) [anticuboctahedron]", "Zn4": "5 Cu at 2.53 to 2.66 Å, 1 Pt at 2.60 Å and 6 Zn (3 at 2.63, 2 at 2.77 and 1 at 2.84 Å) [anticuboctahedron]", "Zn5 and Zn6": "4 Cu at 2.55 to 2.64 Å, 3 Pt at 2.62 to 2.70 Å and 5 Zn at 2.63 to 2.85 Å [anticuboctahedron]"}, "lowest_mixture_of_other_formulas": [{"formula": "Cu5Zn8", "space_group": "I-43m", "share_of_atoms": 0.41, "formation_energy_eV_per_atom": -0.126, "structure_is_from": "the Materials Project"}, {"formula": "PtZn3", "space_group": "I4/mmm", "share_of_atoms": 0.4, "formation_energy_eV_per_atom": -0.441, "structure_is_from": "the Materials Project"}, {"formula": "Cu3Zn", "space_group": "Pm-3m", "share_of_atoms": 0.19, "formation_energy_eV_per_atom": -0.076, "structure_is_by_analogy": true}], "energy_above_that_mixture_meV_per_atom": 56}, "notes_on_the_results": {"notes": ["No lower state came from starting with parallel spins."]}, "run_times": {"relaxation_and_ground_state": ["The learned potential PET-MAD, first guess at the structure, which DFT may not use (20 atoms): 34 s on 4 vCPUs (AMD EPYC).", "r²SCAN single point (20 atoms, 36 k-points, spin-polarised): 33 s on 4 vCPUs (Intel Xeon).", "r²SCAN single point, 4 runs (20 atoms): from 11 s (120 k-points, light settings) to 32 s (324 k-points) on 16 vCPUs (Intel Xeon), summing to 79 s.", "r²SCAN relaxation, 2 runs (20 atoms): 46 s (324 k-points, 5 steps) and 57 s (144 k-points, 9 steps) on 16 vCPUs (Intel Xeon).", "r²SCAN single point with band energies (20 atoms, 180 k-points, bands at 252 k-points): 41 s on 16 vCPUs (Intel Xeon).", "r²SCAN single point with density of states (20 atoms, 72 k-points, 576-point k-mesh for the density of states): 42 s on 16 vCPUs (Intel Xeon).", "r²SCAN+SOC single point with density of states (20 atoms, 72 k-points, 576-point k-mesh for the density of states): 3.2 min on 16 vCPUs (Intel Xeon).", "Together these used 2.1 vCPU-hours."]}}